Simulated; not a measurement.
{"formula": "Ba3WN4", "space_group": "Pbca", "property": "vacancy", "of": {"defect": "W vacancy", "charge": 0}, "method": {"name": "r²SCAN supercell, relaxed in a fixed cell", "program": "dft", "known_error": "In 25 pure metals the vacancy's energy was 0.3 eV from the measured one on average and up to 1.1 eV off, and five vacancies other than O's in compounds with a gap were 0.2 to 1.1 eV too low; no alloy or metallic compound was checked, and of magnetic compounds only two oxides, whose O vacancies were 0.3 and 0.9 eV too high."}, "notes": ["It is in a supercell of 64 atoms that repeats every 10.4 Å.", "In the compound the chemical potential of W is at most its element's, and wherever it is lower, the vacancy costs less by as much.", "Only the neutral defect was calculated, though in a crystal with a gap a charged one may cost less.", "The values leave out spin–orbit coupling.", "The remaining notes are on the crystal's structure and ground state.", "The gap in r²SCAN is typically 20 to 30% too narrow, by our tests."], "values": {"formation_energy_with_its_atom_put_in_its_element_eV": 6.83, "the_same_with_no_atom_moved_eV": 14.16, "element_as": "bcc W (space group Im-3m)", "change_of_net_moment_muB": 0.0}, "structure": {"cell": {"a": 10.433, "b": 12.2, "c": 10.902}, "sites": [["Ba", "8c", 0.0319, 0.1051, 0.1249], ["Ba", "8c", 0.1251, 0.6432, 0.0294], ["Ba", "8c", 0.1994, 0.1196, 0.7216], ["W", "8c", 0.1982, 0.1142, 0.4038], ["N", "8c", 0.0731, 0.0161, 0.3472], ["N", "8c", 0.1207, 0.2192, 0.5034], ["N", "8c", 0.1894, 0.5368, 0.506], ["N", "8c", 0.2111, 0.6779, 0.2727]], "relaxed_in": "r²SCAN", "starting_structure": "a calculated one from the Materials Project"}, "ground_state": {"method": "r²SCAN", "program": "dft", "energy_above_hull_meV_per_atom": 0, "magnetic_order": "none"}, "notes_on_the_results": {"notes": ["Relaxing moves the nearest atoms: 4 N by between 0.67 Å inwards and 0.89 Å outwards. That counts only the distance from the site, and the whole move is up to 2.20 Å. The distances that shorten by 0.4 Å or more, to under 3.6 Å, are 1 Ba–N from 3.37 to 2.60 Å, 2 N–N from 3.09 to 1.31 Å, 1 Ba–N from 3.20 to 2.73 Å, 1 Ba–N from 3.37 to 2.85 Å, 1 Ba–N from 3.66 to 2.88 Å, 1 Ba–N from 5.03 to 3.00 Å and 3 more, which may include new bonds. One further Ba atom moves by 0.7 Å.", "The crystal's gap in r²SCAN is 2.26 eV, and the vacancy leaves 8.0 electrons in it, about 0.6 eV above the valence band.", "One Ba lies 8.4 Å away, about as far as the supercell reaches, yet its bond to one N, which is 6.6 Å from the defect, goes from 3.20 to 3.04 Å. So the distortion may be that of the defect and its copies together, and a lone one's may differ. A learned potential (PET-OMat) gave DFT its first guess. It also pushed the atoms around this vacancy to look for other minima, and the lowest that it reached in that way led DFT to the form that counts. Such a search can miss a still lower one. Ten further starting structures for DFT had a new bond or two between the vacancy's anions, or one anion moved into the empty site. Those gave no clearly lower form. Also relaxed: the same site from a starting structure with bonded anions, 0.22 eV higher (its largest move is N's 1.80 Å, its shortest new contact is N–N at 1.31 Å and its highest filled level lies about 0.6 eV above the valence band); the same site from a starting structure with bonded anions, 0.33 eV higher (its largest move is N's 2.34 Å, its shortest new contact is N–N at 1.31 Å and its highest filled level lies about 0.7 eV above the valence band); the same site from its first guess, 0.58 eV higher (its largest move is N's 1.94 Å, its shortest new contact is N–N at 1.30 Å and its highest filled level lies about 0.9 eV above the valence band); the same site from a starting structure with an anion in the empty site, 0.80 eV higher; the same site from a starting structure with an anion in the empty site, 0.86 eV higher; the same site from a starting structure with an anion in the empty site, 0.91 eV higher; the same site from a starting structure with bonded anions, 0.94 eV higher; the same site from a starting structure with an anion in the empty site, 1.38 eV higher."]}, "run_times": {"this_property": ["The learned potential PET-OMat, relaxations of a supercell with a vacancy (63 atoms, 1 defect position): 2.6 min on 16 vCPUs (AMD EPYC).", "r²SCAN relaxation in a fixed cell, 20 runs (4 k-points): from 30 s (63 atoms, 7 steps) to 2.9 min (63 atoms, spin-polarised, 10 steps) on 16 vCPUs, summing to 27 min.", "r²SCAN single point, 33 runs: from 18 s to 65 s (both of those: 63 atoms, 4 k-points, spin-polarised) on 16 vCPUs, summing to 21 min.", "r²SCAN single point (63 atoms, 4 k-points, spin-polarised): 1.9 min on 4 vCPUs (Intel Xeon).", "Together these used 14 vCPU-hours.", "Its runs, timed or not, include those on the perfect crystal, but not any shared ones behind its element's energy."]}}